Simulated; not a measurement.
{"formula": "SrLaAuTe3", "space_group": "Pnma", "property": "lattice thermal conductivity", "of": {"temperature_K": 300}, "method": {"name": "the phonons' Boltzmann equation with three-phonon, four-phonon and isotope scattering, and wave-like tunnelling between branches, on forces from r²SCAN+rVV10", "program": "The DFT code, phono3py 4.13 and FourPhonon 1.3, with our own scripts for the force constants", "known_error": "In our tests near 300 K, some in PBEsol, crystals that were too anharmonic for this method or had imaginary modes came out at 0.3 to 4 times the measured value."}, "notes": ["The crystal is taken as perfectly ordered, and any mixing of its elements on one kind of site, as in a solid solution, would usually lower the conductivity, and greatly if their masses differ widely.", "An element's sites are numbered in the order in which the structure lists them.", "Wavevectors q are in the reciprocal axes of the conventional cell.", "The values leave out spin–orbit coupling.", "The remaining notes are on the crystal's structure and ground state.", "Without spin–orbit coupling, a narrow gap in r²SCAN+rVV10 of a compound of Sb, Te, Hg or Tl can be too wide as well as too narrow.", "With spin–orbit coupling a gap in r²SCAN+rVV10 is usually too narrow, so it needn't be nearer the real one than the gap without."], "caution": "Some of these results are doubtful; see the notes after them.", "values": {"conductivity_W_per_m_K": null}, "structure": {"cell": {"a": 11.733, "b": 4.452, "c": 14.773}, "sites": [["Sr", "4c", 0.2255, 0.25, 0.0085], ["La", "4c", 0.4796, 0.25, 0.245], ["Au", "4c", 0.2572, 0.25, 0.7206], ["Te", "4c", 0.084, 0.25, 0.5965], ["Te", "4c", 0.2326, 0.25, 0.339], ["Te", "4c", 0.4504, 0.25, 0.6071]], "relaxed_in": "r²SCAN+rVV10", "starting_structure": "a calculated one from the Open Quantum Materials Database"}, "ground_state": {"method": "r²SCAN+rVV10", "program": "dft", "energy_above_hull_meV_per_atom": 44, "magnetic_order": "none"}, "notes_on_the_results": {"notes": ["The conductivity isn't settled, since at 300 K the calculated widths of its phonons are on average 10.4% of their frequencies, and we trust this perturbation theory only up to 8%. The fitted force constants give no imaginary phonon.", "The solution itself came to 0.42 W/(m K), as a mean over directions. That and the figures below may be far off, and count as no values. In our tests, crystals that were too anharmonic mostly came out at 0.4 to 0.9 times their measured conductivities, but CuI at 4 times. The force constants were fitted to the forces in 58 randomly displaced supercells, with Born charges found by perturbation theory with r²SCAN.", "By direction, the solution came to 0.41 W/(m K) along a, 0.59 along b and 0.27 along c.", "The heat capacity is 1.26 MJ/(m³ K). In displacements as large as classical thermal motion's, the cubic forces are 24% of the harmonic ones. The strongest bonds set that figure, which says little of a loosely held atom. Over all the modes, most of which carry little heat, the phonons' widths are on average 10.4% of their frequencies. Four-phonon collisions make 23% of the scattering of those that carry the heat.", "Half of the heat is carried by phonons below 46 cm⁻¹, and nine tenths below 99, in a spectrum that reaches 162. Half is carried by free paths of over 1.9 nm, in modes that hold 4.2% of the heat capacity. Half is carried by phonons that are faster than 1.2 km/s, and half by those that live longer than 1.7 ps. These medians follow whichever modes still carry the heat, so more scattering can raise them. Those figures are of the mean over directions. In the worst one, half of the heat is carried by modes that hold 0.08% of the heat capacity, and the carriers' velocities have a median component that way of 1.1 km/s, and their lifetimes a median of 10 ps. In the best, those are 4.0%, 0.99 km/s and 1.5 ps.", "By frequency, in steps of 20 cm⁻¹ from zero, the shares of the heat are 28, 17, 22, 14, 8, 3 and 3%, with 3% above 140. By branch, counted from the lowest at each wavevector, the first 6 carry 11, 13, 1, 3, 4 and 3%, and the other 66 together 65%.", "These are the 8 modes with the largest shares of the heat on this mesh of 325 wavevectors, each with its number of equivalent wavevectors, its frequency, speed and lifetime, and their joint share: branch 2 at q = (1/5, 0, 1/5), ×4, 10 cm⁻¹, 1.3 km/s, 41 ps, 3.6%; branch 5 at q = (1/5, 0, 1/5), ×4, 19 cm⁻¹, 2.0 km/s, 10 ps, 2.1%; branch 2 at q = (0, 1/13, 0), ×2, 10 cm⁻¹, 1.8 km/s, 17 ps, 1.7%; branch 1 at q = (0, 0, 1/5), ×2, 6 cm⁻¹, 1.2 km/s, 48 ps, 1.7%; branch 1 at q = (0, 1/13, 1/5), ×4, 11 cm⁻¹, 1.5 km/s, 13 ps, 1.5%; branch 1 at q = (1/5, 0, 0), ×2, 7 cm⁻¹, 1.3 km/s, 27 ps, 1.5%; branch 2 at q = (0, 0, 1/5), ×2, 7 cm⁻¹, 1.6 km/s, 26 ps, 1.4%; branch 4 at q = (0, 0, 1/5), ×2, 12 cm⁻¹, 2.4 km/s, 10 ps, 1.3%. The modes nearest Γ also stand for the longer waves that the mesh misses, so their shares, and those of the lowest frequencies, depend on the mesh. The four-phonon rates are sampled at random, so the lifetime and share of a mode that is scattered mostly that way can be far off.", "It would be 24% higher without four-phonon scattering, the same with one isotope of each element, and 1% lower by relaxation times, which treat every collision as resisting the flow. Tunnelling between modes gives 47% of it, or 0.20 W/(m K), which is left out of the shares of the heat above. Our own correction for the longest sound waves, which phono3py's mesh samples poorly, gives 4% of the conductivity. In grains of 100 nm, whose walls scatter every phonon, it is 0.41 W/(m K), or 98% as much. That includes 0.20 W/(m K) of tunnelling, which was calculated again with the walls' scattering added to the modes' widths. Of the heat in those grains, tunnelling aside, half is carried below 48 cm⁻¹ and nine tenths below 104, and the lowest three branches carry 21%. With tunnelling, the conductivity within such a grain is 0.39 W/(m K) along a, 0.58 along b and 0.25 along c. Tunnelling isn't calculated again for the mean values without four-phonon scattering and with one isotope of each element, but is held at 0.20 W/(m K).", "By the fitted force constants, the lowest optical mode at Γ is 11 cm⁻¹, moving the atoms mostly along b, with 70% of its kinetic energy on Au and 20% on Te; and the lowest mode of the waves that double the cell, at q = (0, 0, 1/2), is 13 cm⁻¹, moving the atoms mostly along a, with 48% of its kinetic energy on Te (18% on Te2 and 17% on Te1), 21% on La, 19% on Au and 12% on Sr. Under 40 cm⁻¹ the fit can be off by tens of cm⁻¹, and can hide a weak instability. A mode can be low because its atoms are heavy, so these shares needn't show which atom is held most loosely.", "At 300 K its phonons are strongly damped. Heat then also shifts their frequencies, which is left out, and can change the value by a third or more.", "A separate calculation of its harmonic spectrum, by frozen waves, found no imaginary mode at its own wavevectors.", "The remaining notes are on the crystal's structure and ground state.", "The ground state's band edges weren't searched for again with spin–orbit coupling, so its gap with that may be too wide."]}, "run_times": {"this_property": ["Drawing of randomly displaced supercells: 2 s on 4 vCPUs (Intel Xeon).", "r²SCAN+rVV10 single point, 62 runs: from 36 s (96 atoms, 2 k-points) to 3.9 min (120 atoms, 2×2×2 k-mesh) on 16 vCPUs, summing to 89 min.", "r²SCAN DFPT permittivity and Born charges with their ground state (24 atoms, 40 k-points, further k-points of its own for the field's response): 7.6 min on 16 vCPUs (Intel Xeon).", "phono3py and FourPhonon, phonon Boltzmann transport with three-phonon scattering and randomly sampled four-phonon processes, after a fit of force constants to given forces (24 atoms, 325 three-phonon q-points): 5.3 min on 16 vCPUs (AMD EPYC).", "Together these used 27 vCPU-hours."]}}